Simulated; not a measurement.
{"formula": "Eu3Fe5O12", "space_group": "Ia-3d", "property": "the elastic constants, and the bulk, shear and Young's moduli", "method": {"name": "small strains, starting from the crystal as relaxed in r²SCAN+D3", "program": "our DFT code", "run_in": "r²SCAN+D3", "as_run": ["Our DFT code strained the relaxed crystal, in r²SCAN+D3."], "in_general": "The cell is strained slightly along each independent direction, its atoms are relaxed, and the elastic constants are read from the stresses, in the ground state's own method and magnetic order. The moduli are Hill's means for a dense polycrystal at 0 K. They say how a perfect crystal gives at first, and nothing of when it yields or breaks. Our DFT code, VASP or ABINIT gives the forces and stresses, and our own scripts fit the constants to them. Outside our DFT code they also relax the atoms, and they correct VASP's stress for its cutoff."}, "notes": ["Our DFT code strained the relaxed crystal, in r²SCAN+D3."], "structure": {"cell": {"a": 12.447}, "sites": [["Eu", "24c", 0.125, 0, 0.25], ["Fe", "16a", 0, 0, 0], ["Fe", "24d", 0.375, 0, 0.25], ["O", "96h", 0.0286, 0.0541, 0.6491]], "relaxed_in": "r²SCAN+D3", "starting_structure": "a measured one from the Crystallography Open Database"}, "values": {"bulk_modulus_in_GPa": 156, "shear_modulus_in_GPa": 72, "Young's_modulus_in_GPa": 187}, "notes_on_the_results": {"notes": ["Elastic constants in GPa (atoms relaxed under strains of about 1%): C₁₁ = 259, C₁₂ = 104, C₄₄ = 68.8.", "A polycrystal, by Hill's mean: bulk modulus 156 GPa, shear modulus 72.1 GPa, Young's modulus 187 GPa, Poisson's ratio 0.30."]}, "run_times": {"this_calculation": ["Our DFT code, r²SCAN+D3 relaxation in a fixed cell for the elastic constants, 2 runs (80 atoms, 7×7×7 k-mesh, spin-polarised, 5 steps): 98 min to 1.7 h each on 32 vCPUs.", "Our DFT code, r²SCAN+D3 relaxation in a fixed cell for the elastic constants (80 atoms, 7×7×7 k-mesh, spin-polarised, 3 steps): 25 min on 16 vCPUs (Intel Xeon).", "Together these used 114 vCPU-hours."]}}